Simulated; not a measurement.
{"formula": "Mg6Ag2Zn", "space_group": "P-3m1", "property": "Bader charges", "method": {"name": "r²SCAN, with Bader's analysis of the density", "program": "our DFT code", "known_error": "In our tests on over 100 crystals, our DFT code's and VASP's mean charges of an element differed by 0.01 e in the median, and by about 0.3 e at most, in perchlorates, where our DFT code's match a calculation with all the electrons."}, "notes": ["Sites are numbered by element in the order of the structure's list, and are given only where an element's atoms differ by 0.05 e or more.", "A Bader charge is not an oxidation state: in a salt it's usually smaller, and in an alloy it also counts how the atoms share the space.", "Our own script averages the atoms' charges, and gives any maximum of the density on a bond between two like atoms of a non-metal or metalloid to those atoms.", "Electrons between the atoms, as in an electride, count as an atom's unless the density has a maximum there."], "values": {"mean_charges_e": {"Mg": 1.35, "Ag": -3.22, "Zn": -1.64}, "charges_of_unlike_sites_e": {"Mg1": 1.37, "Mg2": 1.51, "Mg3": 1.16}, "mean_basin_volumes_Å3": {"Mg": 8.4, "Ag": 45.7, "Zn": 30.4}}, "structure": {"cell": {"a": 4.756, "c": 8.775}, "sites": [["Mg", "2c", 0, 0, 0.3112], ["Mg", "2d", "1/3", "2/3", 0.0957], ["Mg", "2d", "1/3", "2/3", 0.4431], ["Ag", "2d", "1/3", "2/3", 0.7631], ["Zn", "1a", 0, 0, 0]], "relaxed_in": "r²SCAN", "starting_structure": "a calculated one from the Alexandria database"}, "ground_state": {"method": "r²SCAN", "program": "our DFT code", "energy_above_hull_meV_per_atom": 44, "magnetic_order": "none"}, "run_times": {"this_property": ["Our DFT code, r²SCAN single point with Bader charges (9 atoms, 576 k-points): 21 s on 4 vCPUs (AMD EPYC)."]}}